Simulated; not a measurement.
{"formula": "Ti4PdPt", "space_group": "P4/mmm", "property": "Bader charges", "method": {"name": "r²SCAN, with Bader's analysis of an all-electron density by linearised augmented plane waves (LAPW), on the structure that was relaxed by PAW", "program": "The DFT code, after a first analysis in the DFT code", "known_error": "LAPW is used since a first analysis by PAW showed a very flat density between the atoms. There a small change of the density can create, remove or multiply the electrons outside the atoms, and the DFT code warns that even a small error or strain can change an atom's charge by over 1 e. We give no figure for LAPW's own error, and these values are for one functional, one volume and one k-mesh, and for its default basis. A larger basis can still change or remove a faint maximum."}, "notes": ["Sites are numbered by element in the order of the structure's list, and are given only where an element's atoms differ by 0.05 e or more.", "A Bader charge is not an oxidation state: in a salt it's usually smaller, and in an alloy it also counts how the atoms share the space.", "Our own script averages the atoms' charges, and gives any maximum of the density on a bond between two like atoms of a non-metal or metalloid to those atoms.", "Electrons between the atoms, as in an electride, count as an atom's unless the density has a maximum there.", "The values leave out spin–orbit coupling."], "values": {"mean_charges_e": {"Ti": 0.91, "Pd": -1.49, "Pt": -1.77}, "charges_of_unlike_sites_e": {"Ti1": 0.96, "Ti2": 0.86}, "mean_basin_volumes_Å3": {"Ti": 12.2, "Pd": 21.7, "Pt": 23.0}, "electrons_outside_the_atoms_per_formula_unit": 0.37}, "structure": {"cell": {"a": 3.123, "c": 9.778}, "sites": [["Ti", "2g", 0, 0, 0.3372], ["Ti", "2h", 0.5, 0.5, 0.1657], ["Pd", "1a", 0, 0, 0], ["Pt", "1d", 0.5, 0.5, 0.5]], "relaxed_in": "r²SCAN", "starting_structure": "a calculated one from the Alexandria database"}, "ground_state": {"method": "r²SCAN", "program": "dft", "energy_above_hull_meV_per_atom": 45, "magnetic_order": "none"}, "notes_on_the_results": {"notes": ["The density has maxima away from the nuclei, whose 0.37 electrons per formula unit belong to no atom.", "Those maxima are faint: on the way to a nearby nucleus the density falls by at most 0.3%. The charges of a formula unit's atoms add up to the electrons outside the atoms, and so depend on them too.", "No other run in this record confirms LAPW's figures."]}, "run_times": {"this_property": ["r²SCAN single point with Bader charges (6 atoms, 968 k-points): 26 s on 4 vCPUs (AMD EPYC).", "r²SCAN all-electron LAPW single point with Bader charges (6 atoms, 968 k-points): 1.9 min on 4 vCPUs (Intel Xeon).", "Together these used 9.3 vCPU-minutes."]}}